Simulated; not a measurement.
{"formula": "KNaTe", "space_group": "Pnma", "property": "point defect", "of": {"defect": "F on Te's site"}, "method": {"name": "r²SCAN+rVV10 supercell at one k-point, searched from several starting structures in PBEsol, corrected for its size, and set against HSE06's band edges", "program": "VASP 6.6.1, with our DFT code for the band edges and the permittivity, and pydefect 0.10.1 for the correction", "known_error": "Twenty donors' levels were 0.15 eV from measured ones on average, but the seven deeper than 0.1 eV were 0.4 off and the worst 1.4; formation energies were 0.5 eV off for Schottky and Frenkel pairs, nearly all in halides, and a like calculation of neutral oxygen vacancies was 0.8 eV off."}, "notes": ["The remaining notes are on the crystal's structure and ground state.", "The gap in r²SCAN+rVV10 is typically 20 to 30% too narrow, by our tests.", "With spin–orbit coupling a gap in r²SCAN+rVV10 is usually too narrow, so it needn't be nearer the real one than the gap without."], "caution": "Some of these results are doubtful; see the notes after them.", "values": {"host_band_gap_eV": 2.89, "stable_charges": [1, 0], "transition_levels": [{"charges": "+1/0", "above_valence_band_eV": 2.04, "below_conduction_band_eV": 0.85}], "formation_energy_with_fermi_level_at_valence_band_top_eV": {"+1": -0.78, "0": 1.26, "-1": 4.5}, "formation_energy_with_fermi_level_in_mid_gap_eV": 0.67, "growth_for_these_energies": {"favours_the_defect": "most", "chemical_potentials_from_elements_at_0_K_eV": {"F": -5.96, "Te": -3.5}, "in_equilibrium_with": ["elemental Na", "solid NaF from the Materials Project", "solid K₃TeF from OQMD"]}, "unpaired_electrons": {"+1": 0, "0": 1}, "capture_of_a_carrier": {"charge_before": 0, "captures": "hole", "zero_phonon_line_eV": 2.04, "relaxation_energy_eV": 0.57, "mean_phonon_energy_meV": 21, "huang_rhys_factor": 26.8, "classical_barrier_to_nonradiative_capture_eV": 0.95, "emission_peak_if_radiative_eV": 1.47, "emission_width_at_300_K_eV": 0.42}}, "structure": {"cell": {"a": 8.491, "b": 5.106, "c": 9.186}, "sites": [["K", "4c", 0.0113, 0.25, 0.1892], ["Na", "4c", 0.1473, 0.25, 0.5747], ["Te", "4c", 0.2767, 0.25, 0.8952]], "relaxed_in": "r²SCAN+rVV10", "starting_structure": "a measured one from the Crystallography Open Database"}, "ground_state": {"method": "r²SCAN+rVV10", "program": "our DFT code", "energy_above_hull_meV_per_atom": 0, "magnetic_order": "none"}, "notes_on_the_results": {"notes": ["Charges from +1 to −1 were calculated, in a supercell of 48 atoms whose images lie 12.5 Å apart. There, at one k-point, VASP relaxed nine defect structures with PBEsol, and then, with r²SCAN+rVV10, the best at each charge that the defect held. A relaxation stops, often at its first step in the second functional, once it is predicted to gain under 4 meV more in the first or 8 meV in the second, and that gain is counted. One that runs out of steps may have up to 50 meV left. The size correction (after Kumagai and Oba) uses a static permittivity of 7.4 to 8.1 by axis.", "Aligned by the mean electrostatic potential, HSE06's valence-band top lies 0.27 eV below r²SCAN+rVV10's, and its conduction-band bottom 0.04 eV below r²SCAN+rVV10's, whose gap is 2.66 eV with the supercell's settings. These values leave out spin–orbit coupling, which narrows the ground state's gap by 0.20 eV. Unless it is said below, a deep level stays put while those edges move, so its depth changes by that edge's shift.", "No negative state was found to be stable in the gap (though the crossing (0/−1) lies only 0.34 eV inside the conduction band).", "At a charge of +1, it has 3 Na at 2.31 to 2.34 Å and 2 K at 2.82 to 3.05 Å, where Te had 4 Na at 3.11 to 3.16 Å and 5 K at 3.52 to 3.65 Å, and lies 1.5 Å off the site. At a charge of 0, with one unpaired electron and 67% of the atoms' spin on five K, one Na, one F and one Te, it has 3 Na at 2.26 to 2.32 Å and 2 K at 2.59 to 2.89 Å, where Te had 4 Na at 3.11 to 3.16 Å and 5 K at 3.52 to 3.65 Å, and lies 1.8 Å off the site.", "At a charge of −1 it or the atoms near it can rearrange, but the best such structure that was found misses being stable by 0.34 eV where it comes nearest: it has 2 Na at 2.19 Å and 2 K at 2.52 Å, where Te had 4 Na at 3.11 to 3.16 Å and 5 K at 3.52 to 3.65 Å, and lies 1.9 Å off the site.", "At a charge of 0 the defect can capture a hole from the valence-band top, which frees 2.04 eV. The atoms then move, by 3.1 amu^½ Å in mass-weighted distance, and give 0.57 eV to phonons, so the emission peaks at 1.47 eV. Of that relaxation, 0.22 eV is the correction for the cell's size, mostly for the ions' polarisation beyond it. The motion and its forces are only those within the cell. By the forces that set off that motion, the phonons' mean energy is 21 meV, and so the Huang–Rhys factor is 27. That makes the band 0.26 eV wide at half its height in the cold, and 0.42 eV at 300 K. The two states' parabolas cross 0.95 eV up, which is the classical barrier to capture without light. Any error in HSE06's gap passes into these energies. Stiff modes rule the phonons' mean energy, so the Huang–Rhys factor is a lower bound. In our tests in GaN, this method's emission peaks were 0.15 to 0.9 eV too low.", "F₂ is taken as no richer than at 1000 K and 1 bar, and all else is at 0 K. With the Fermi level less than 0.78 eV above the valence-band top its energy is below zero, so it would form until it had pushed the Fermi level back.", "Only the nearest neighbours are listed, so longer bonds may be left out. HSE06 often makes so wide a gap too narrow, by a few tenths of an eV or, in the widest, by over 2 eV, so levels may lie further from one edge or both than is given, and one just inside the true gap may be missed. The edges' error also passes into the formation energies of charged states, and of those with a shallow or localised carrier.", "The remaining notes are on the crystal's structure and ground state.", "An estimate puts this formula's other structure higher. It rests on a stored DFT result in our DFT code's r²SCAN, shifted by a fit to the scale of our DFT code's r²SCAN+rVV10. Only the shift depends on a structure that a learned potential relaxed."]}, "run_times": {"this_property": ["Our DFT code, r²SCAN single point, 2 runs (12 atoms): 6 s (24 k-points) and 15 s (90 k-points) on 4 vCPUs (Intel Xeon).", "Our DFT code, r²SCAN single point with band energies (12 atoms, 24 k-points, bands at 54 k-points): 7 s on 16 vCPUs (Intel Xeon).", "Our DFT code, r²SCAN single point with band energies, 2 runs (12 atoms, bands at 4 k-points): 9 s (24 k-points) and 12 s (54 k-points) on 4 vCPUs (Intel Xeon).", "Our DFT code, HSE06 single point (12 atoms, 45 k-points): 58 s on 16 vCPUs (Intel Xeon).", "Our DFT code, r²SCAN DFPT Γ-point phonons, permittivity and Born charges with their ground state (12 atoms, 54 k-points, 360-point k-mesh for the field's response in a reduced basis): 7.0 min on 16 vCPUs (Intel Xeon).", "pydefect, finite-size charge corrections, 10 runs: 2 to 3 s each on 4 vCPUs (AMD EPYC), summing to 22 s.", "Its runs, timed or not, include those on the perfect crystal, and any on an element, but not those behind its hull of competing phases."]}}